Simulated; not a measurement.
{"material": "amorphous Hf₀.₉Be₀.₁O₁.₉ on 4H-SiC", "family": "amorphous insulators on GaN and silicon carbide", "design": {"channel": "4H-SiC", "host": "Hf", "guest": "Be", "share": 0.1, "nitrogen": 0}, "what": "one periodic stack of amorphous Hf₀.₉Be₀.₁O₁.₉ and 4H-SiC(0001), with two interfaces", "formula": "Be3Hf29C120H24O73Si120", "method": "Quenched from the melt with the learned potential PET-MAD, and partly relaxed in r²SCAN with the channel's inner planes held. The barriers use this stack's line-up, HSE06 edges for the channel, and dielectric-dependent PBE0 edges for the vibrating glass. The channel is two mirrored halves, whose backs are capped with hydrogen and face each other across a gap.", "check_against_measurements": {"summary": "Barriers for holes were compared with 18 photoemission values from three groups, mostly of simple oxides on GaN. A change of insulator within one group's values was 0.63 eV off, against 1.03 eV for predicting no change, but among the metal oxides alone it was hardly better than predicting no change. Barriers for electrons failed the same check (1.6 eV off, no better than no change), and oxynitrides, the interface's own dipole and the other properties are unchecked.", "properties": {"barrier for holes": {"bar": "missed, with an error in a change of 0.63 eV, where 0.5 was allowed and predicting no change gives 1.03", "least_change_taken_as_resolved": "0.65 eV"}}, "failed": {"barrier for electrons": "an error in a change of 1.63 eV, against a bar of 0.50 and 1.60 for predicting no change"}}, "known_limit": "Against 12 measured cases on GaN and SiC, ten of this method's conduction edges were within about 0.8 eV, as often high as low. MgO's was about 3 eV too low, and that of an oxide of Al and Ti 1.5 eV too high. So a change in the barrier for electrons between insulators was no better than predicting none.", "caveats": ["By our own rule, a cell is partly crystallised if its cations' strongest Bragg peak is over half a perfect crystal's. Glassy ones have 0.15 to 0.4 of it, and some lie between.", "The hybrid's gaps of these glasses can miss those of real films by about 2 eV either way. Silica's is 9.9 eV against a measured 8.9 (Afanas'ev and Stesmans, 2000), and MgO's barriers on GaN are 2.3 eV for holes and 0.1 for electrons, against a measured 1.2 and 2.8 (Supardan and colleagues, 2019)."], "against_photoemission": "This very pair wasn't compared. In the check's HfO₂ on 4H-SiC, the insulator's conduction edge over the channel's valence edge is 0.23 eV above one group's measured value, and the barrier for holes is 0.57 eV above one group's measured value. This design may miss by another amount.", "quench_ps": 13.8, "partly_crystallised": false, "strongest_bragg_peak_of_the_cations": 0.306, "barriers_ev": {"electrons": 0.654, "holes": 2.299}, "r2scan_gap_at_one_k_point_ev": 2.967, "largest_force_left_ev_angstrom": 0.081, "structure_from_learned_potential": {"lattice_angstrom": [[9.228, 5.328, 0.0], [-9.228, 5.328, 0.0], [0.0, 0.0, 43.456]], "sites_fractional": [["Si", 0.9988, 0.4969, 0.6284], ["Si", 0.1671, 0.8351, 0.63], ["Si", 0.0011, 0.9983, 0.6288], ["Si", 0.1678, 0.3301, 0.6312], ["Si", 0.3323, 0.6624, 0.6307], ["Si", 0.3332, 0.1643, 0.6319], ["Si", 0.5003, 0.5026, 0.6308], ["Si", 0.6685, 0.8338, 0.6304], ["Si", 0.501, 0.9967, 0.6328], ["Si", 0.6684, 0.3331, 0.6313], ["Si", 0.8313, 0.6667, 0.6316], ["Si", 0.8338, 0.1654, 0.6305], ["C", 0.1673, 0.6669, 0.6164], ["C", 0.3361, 0.9997, 0.6169], ["C", 0.1689, 0.1659, 0.6158], ["C", 0.3317, 0.4975, 0.6162], ["C", 0.499, 0.8307, 0.617], ["C", 0.5003, 0.3332, 0.6178], ["C", 0.6668, 0.667, 0.6159], ["C", 0.8338, 0.0003, 0.6157], ["C", 0.666, 0.1644, 0.6171], ["C", 0.8328, 0.5006, 0.6162], ["C", 0.9994, 0.8306, 0.616], ["C", 0.0007, 0.3307, 0.6159], ["Si", 0.1671, 0.6671, 0.5727], ["Si", 0.3341, 0.0001, 0.5731], ["Si", 0.1675, 0.1669, 0.5727], ["Si", 0.3329, 0.4995, 0.5728], ["Si", 0.4996, 0.8329, 0.5731], ["Si", 0.4999, 0.3333, 0.5735], ["Si", 0.6667, 0.6667, 0.5727], ["Si", 0.8332, 0.0003, 0.5725], ["Si", 0.6662, 0.1659, 0.5732], ["Si", 0.8328, 0.5003, 0.5727], ["Si", 0.9996, 0.8325, 0.5726], ["Si", 0.0, 0.3323, 0.5725], ["C", 0.1667, 0.5, 0.5583], ["C", 0.3333, 0.8333, 0.5583], ["C", 0.1667, 1.0, 0.5583], ["C", 0.3333, 0.3333, 0.5583], ["C", 0.5, 0.6667, 0.5583], ["C", 0.5, 0.1667, 0.5583], ["C", 0.6667, 0.5, 0.5583], ["C", 0.8333, 0.8333, 0.5583], ["C", 0.6667, 1.0, 0.5583], ["C", 0.8333, 0.3333, 0.5583], ["C", 0.0, 0.6667, 0.5583], ["C", 0.0, 0.1667, 0.5583], ["Si", 0.1667, 0.5, 0.5147], ["Si", 0.3333, 0.8333, 0.5147], ["Si", 0.1667, 1.0, 0.5147], ["Si", 0.3333, 0.3333, 0.5147], ["Si", 0.5, 0.6667, 0.5147], ["Si", 0.5, 0.1667, 0.5147], ["Si", 0.6667, 0.5, 0.5147], ["Si", 0.8333, 0.8333, 0.5147], ["Si", 0.6667, 1.0, 0.5147], ["Si", 0.8333, 0.3333, 0.5147], ["Si", 0.0, 0.6667, 0.5147], ["Si", 0.0, 0.1667, 0.5147], ["C", 0.1667, 0.6667, 0.5002], ["C", 0.3333, 0.0, 0.5002], ["C", 0.1667, 0.1667, 0.5002], ["C", 0.3333, 0.5, 0.5002], ["C", 0.5, 0.8333, 0.5002], ["C", 0.5, 0.3333, 0.5002], ["C", 0.6667, 0.6667, 0.5002], ["C", 0.8333, 0.0, 0.5002], ["C", 0.6667, 0.1667, 0.5002], ["C", 0.8333, 0.5, 0.5002], ["C", 0.0, 0.8333, 0.5002], ["C", 0.0, 0.3333, 0.5002], ["Si", 0.1667, 0.6667, 0.4568], ["Si", 0.3333, 0.0, 0.4568], ["Si", 0.1667, 0.1667, 0.4568], ["Si", 0.3333, 0.5, 0.4568], ["Si", 0.5, 0.8333, 0.4568], ["Si", 0.5, 0.3333, 0.4568], ["Si", 0.6667, 0.6667, 0.4568], ["Si", 0.8333, 0.0, 0.4568], ["Si", 0.6667, 0.1667, 0.4568], ["Si", 0.8333, 0.5, 0.4568], ["Si", 0.0, 0.8333, 0.4568], ["Si", 0.0, 0.3333, 0.4568], ["C", 1.0, 0.5, 0.4424], ["C", 0.1667, 0.8333, 0.4424], ["C", 0.0, 0.0, 0.4424], ["C", 0.1667, 0.3333, 0.4424], ["C", 0.3333, 0.6667, 0.4424], ["C", 0.3333, 0.1667, 0.4424], ["C", 0.5, 0.5, 0.4424], ["C", 0.6667, 0.8333, 0.4424], ["C", 0.5, 1.0, 0.4424], ["C", 0.6667, 0.3333, 0.4424], ["C", 0.8333, 0.6667, 0.4424], ["C", 0.8333, 0.1667, 0.4424], ["Si", 1.0, 0.5, 0.3989], ["Si", 0.1667, 0.8333, 0.3989], ["Si", 0.0, 0.0, 0.3989], ["Si", 0.1667, 0.3333, 0.3989], ["Si", 0.3333, 0.6667, 0.3989], ["Si", 0.3333, 0.1667, 0.3989], ["Si", 0.5, 0.5, 0.3989], ["Si", 0.6667, 0.8333, 0.3989], ["Si", 0.5, 1.0, 0.3989], ["Si", 0.6667, 0.3333, 0.3989], ["Si", 0.8333, 0.6667, 0.3989], ["Si", 0.8333, 0.1667, 0.3989], ["C", 0.1667, 0.6667, 0.3843], ["C", 0.3333, 0.0, 0.3843], ["C", 0.1667, 0.1667, 0.3843], ["C", 0.3333, 0.5, 0.3843], ["C", 0.5, 0.8333, 0.3843], ["C", 0.5, 0.3333, 0.3843], ["C", 0.6667, 0.6667, 0.3843], ["C", 0.8333, 0.0, 0.3843], ["C", 0.6667, 0.1667, 0.3843], ["C", 0.8333, 0.5, 0.3843], ["C", 0.0, 0.8333, 0.3843], ["C", 0.0, 0.3333, 0.3843], ["H", 0.1667, 0.6667, 0.3597], ["H", 0.3333, 0.0, 0.3597], ["H", 0.1667, 0.1667, 0.3597], ["H", 0.3333, 0.5, 0.3597], ["H", 0.5, 0.8333, 0.3597], ["H", 0.5, 0.3333, 0.3597], ["H", 0.6667, 0.6667, 0.3597], ["H", 0.8333, 0.0, 0.3597], ["H", 0.6667, 0.1667, 0.3597], ["H", 0.8333, 0.5, 0.3597], ["H", 0.0, 0.8333, 0.3597], ["H", 0.0, 0.3333, 0.3597], ["Si", 0.9982, 0.5046, 0.0009], ["Si", 0.1644, 0.8356, 0.9989], ["Si", 0.0015, 0.0082, 0.9988], ["Si", 0.1589, 0.3382, 0.0007], ["Si", 0.3346, 0.6702, 0.9999], ["Si", 0.331, 0.1749, 0.9993], ["Si", 0.4971, 0.5073, 0.001], ["Si", 0.6711, 0.8418, 0.0004], ["Si", 0.4983, 0.004, 0.9994], ["Si", 0.6613, 0.342, 0.998], ["Si", 0.8351, 0.6738, 0.9996], ["Si", 0.8268, 0.1682, 0.0014], ["C", 0.167, 0.6706, 0.0142], ["C", 0.3311, 0.0043, 0.0128], ["C", 0.1649, 0.1732, 0.0146], ["C", 0.329, 0.5021, 0.0148], ["C", 0.5015, 0.8385, 0.0141], ["C", 0.4977, 0.3395, 0.0145], ["C", 0.6676, 0.6728, 0.0142], ["C", 0.8347, 0.0059, 0.015], ["C", 0.6623, 0.1732, 0.0137], ["C", 0.8312, 0.505, 0.0138], ["C", 0.0003, 0.8396, 0.0138], ["C", 0.994, 0.3364, 0.0151], ["Si", 0.1667, 0.6674, 0.0577], ["Si", 0.3328, 0.0008, 0.0572], ["Si", 0.1665, 0.1678, 0.0578], ["Si", 0.3324, 0.4998, 0.0581], ["Si", 0.5004, 0.8343, 0.0577], ["Si", 0.4996, 0.3341, 0.0578], ["Si", 0.6673, 0.6679, 0.0579], ["Si", 0.8338, 0.0008, 0.0581], ["Si", 0.6655, 0.1681, 0.0576], ["Si", 0.8327, 0.5007, 0.0576], ["Si", 0.0002, 0.8345, 0.0575], ["Si", 0.9991, 0.3337, 0.0583], ["C", 0.1667, 0.5, 0.0723], ["C", 0.3333, 0.8333, 0.0723], ["C", 0.1667, 1.0, 0.0723], ["C", 0.3333, 0.3333, 0.0723], ["C", 0.5, 0.6667, 0.0723], ["C", 0.5, 0.1667, 0.0723], ["C", 0.6667, 0.5, 0.0723], ["C", 0.8333, 0.8333, 0.0723], ["C", 0.6667, 1.0, 0.0723], ["C", 0.8333, 0.3333, 0.0723], ["C", 0.0, 0.6667, 0.0723], ["C", 0.0, 0.1667, 0.0723], ["Si", 0.1667, 0.5, 0.1159], ["Si", 0.3333, 0.8333, 0.1159], ["Si", 0.1667, 1.0, 0.1159], ["Si", 0.3333, 0.3333, 0.1159], ["Si", 0.5, 0.6667, 0.1159], ["Si", 0.5, 0.1667, 0.1159], ["Si", 0.6667, 0.5, 0.1159], ["Si", 0.8333, 0.8333, 0.1159], ["Si", 0.6667, 1.0, 0.1159], ["Si", 0.8333, 0.3333, 0.1159], ["Si", 0.0, 0.6667, 0.1159], ["Si", 0.0, 0.1667, 0.1159], ["C", 0.1667, 0.6667, 0.1304], ["C", 0.3333, 0.0, 0.1304], ["C", 0.1667, 0.1667, 0.1304], ["C", 0.3333, 0.5, 0.1304], ["C", 0.5, 0.8333, 0.1304], ["C", 0.5, 0.3333, 0.1304], ["C", 0.6667, 0.6667, 0.1304], ["C", 0.8333, 0.0, 0.1304], ["C", 0.6667, 0.1667, 0.1304], ["C", 0.8333, 0.5, 0.1304], ["C", 0.0, 0.8333, 0.1304], ["C", 0.0, 0.3333, 0.1304], ["Si", 0.1667, 0.6667, 0.1738], ["Si", 0.3333, 0.0, 0.1738], ["Si", 0.1667, 0.1667, 0.1738], ["Si", 0.3333, 0.5, 0.1738], ["Si", 0.5, 0.8333, 0.1738], ["Si", 0.5, 0.3333, 0.1738], ["Si", 0.6667, 0.6667, 0.1738], ["Si", 0.8333, 0.0, 0.1738], ["Si", 0.6667, 0.1667, 0.1738], ["Si", 0.8333, 0.5, 0.1738], ["Si", 0.0, 0.8333, 0.1738], ["Si", 0.0, 0.3333, 0.1738], ["C", 1.0, 0.5, 0.1882], ["C", 0.1667, 0.8333, 0.1882], ["C", 0.0, 0.0, 0.1882], ["C", 0.1667, 0.3333, 0.1882], ["C", 0.3333, 0.6667, 0.1882], ["C", 0.3333, 0.1667, 0.1882], ["C", 0.5, 0.5, 0.1882], ["C", 0.6667, 0.8333, 0.1882], ["C", 0.5, 1.0, 0.1882], ["C", 0.6667, 0.3333, 0.1882], ["C", 0.8333, 0.6667, 0.1882], ["C", 0.8333, 0.1667, 0.1882], ["Si", 1.0, 0.5, 0.2318], ["Si", 0.1667, 0.8333, 0.2318], ["Si", 0.0, 0.0, 0.2318], ["Si", 0.1667, 0.3333, 0.2318], ["Si", 0.3333, 0.6667, 0.2318], ["Si", 0.3333, 0.1667, 0.2318], ["Si", 0.5, 0.5, 0.2318], ["Si", 0.6667, 0.8333, 0.2318], ["Si", 0.5, 1.0, 0.2318], ["Si", 0.6667, 0.3333, 0.2318], ["Si", 0.8333, 0.6667, 0.2318], ["Si", 0.8333, 0.1667, 0.2318], ["C", 0.1667, 0.6667, 0.2463], ["C", 0.3333, 0.0, 0.2463], ["C", 0.1667, 0.1667, 0.2463], ["C", 0.3333, 0.5, 0.2463], ["C", 0.5, 0.8333, 0.2463], ["C", 0.5, 0.3333, 0.2463], ["C", 0.6667, 0.6667, 0.2463], ["C", 0.8333, 0.0, 0.2463], ["C", 0.6667, 0.1667, 0.2463], ["C", 0.8333, 0.5, 0.2463], ["C", 0.0, 0.8333, 0.2463], ["C", 0.0, 0.3333, 0.2463], ["H", 0.1667, 0.6667, 0.2709], ["H", 0.3333, 0.0, 0.2709], ["H", 0.1667, 0.1667, 0.2709], ["H", 0.3333, 0.5, 0.2709], ["H", 0.5, 0.8333, 0.2709], ["H", 0.5, 0.3333, 0.2709], ["H", 0.6667, 0.6667, 0.2709], ["H", 0.8333, 0.0, 0.2709], ["H", 0.6667, 0.1667, 0.2709], ["H", 0.8333, 0.5, 0.2709], ["H", 0.0, 0.8333, 0.2709], ["H", 0.0, 0.3333, 0.2709], ["O", 0.0996, 0.9809, 0.7911], ["O", 0.8923, 0.4497, 0.9094], ["Hf", 0.2071, 0.1885, 0.8136], ["Hf", 0.4802, 0.3434, 0.749], ["O", 0.2479, 0.729, 0.8357], ["Hf", 0.1637, 0.8523, 0.8119], ["O", 0.1329, 0.3381, 0.9625], ["O", 0.1613, 0.8276, 0.8921], ["O", 0.806, 0.7972, 0.7924], ["O", 0.5348, 0.2412, 0.8903], ["O", 0.1867, 0.6075, 0.9144], ["O", 0.2435, 0.5894, 0.7274], ["O", 0.7472, 0.5044, 0.7905], ["O", 0.8418, 0.1699, 0.6693], ["Hf", 0.831, 0.3478, 0.6985], ["O", 0.9938, 0.5001, 0.9627], ["O", 0.6769, 0.843, 0.668], ["O", 0.4901, 0.9332, 0.7423], ["O", 0.4668, 0.771, 0.794], ["O", 0.3104, 0.3771, 0.7362], ["Hf", 0.3129, 0.7573, 0.7621], ["Hf", 0.9389, 0.3123, 0.9333], ["O", 0.1846, 0.0693, 0.9023], ["Hf", 0.7585, 0.6389, 0.8235], ["Hf", 0.7127, 0.4263, 0.8917], ["O", 0.2641, 0.0337, 0.8444], ["O", 0.2301, 0.5519, 0.7861], ["O", 0.0841, 0.2047, 0.779], ["Hf", 0.3692, 0.5708, 0.9248], ["O", 0.0314, 0.2369, 0.9056], ["Hf", 0.1734, 0.197, 0.9349], ["O", 0.3258, 0.1904, 0.9621], ["O", 0.3975, 0.2874, 0.7903], ["O", 0.561, 0.7576, 0.9151], ["O", 0.6876, 0.3366, 0.6685], ["Hf", 0.8888, 0.5947, 0.7541], ["Hf", 0.1088, 0.3824, 0.7593], ["O", 0.3655, 0.6101, 0.8731], ["O", 0.6945, 0.8602, 0.9623], ["O", 0.5037, 0.5204, 0.9631], ["Hf", 0.3949, 0.5406, 0.7047], ["O", 0.4094, 0.1371, 0.7354], ["Hf", 0.0359, 0.6686, 0.93], ["Hf", 0.8742, 0.1186, 0.8683], ["O", 0.1042, 0.0647, 0.7242], ["O", 0.7147, 0.3859, 0.737], ["Hf", 0.0069, 0.1471, 0.6947], ["O", 0.0261, 0.0749, 0.8494], ["Hf", 0.294, 0.747, 0.8799], ["O", 0.2188, 0.8269, 0.7247], ["O", 0.9086, 0.3714, 0.7755], ["O", 0.8534, 0.9221, 0.8984], ["Hf", 0.7473, 0.7462, 0.9276], ["Hf", 0.0156, 0.9064, 0.877], ["Hf", 0.3549, 0.0617, 0.8862], ["O", 0.9646, 0.772, 0.8396], ["Hf", 0.1563, 0.6635, 0.6936], ["O", 0.2548, 0.3784, 0.8303], ["Hf", 0.7307, 0.7327, 0.7025], ["O", 0.4514, 0.9395, 0.8963], ["O", 0.1506, 0.8151, 0.9613], ["O", 0.8207, 0.6732, 0.6692], ["O", 0.3251, 0.1477, 0.6695], ["O", 0.8953, 0.7077, 0.9027], ["O", 0.1699, 0.837, 0.6685], ["O", 0.3284, 0.3777, 0.916], ["O", 0.1658, 0.3193, 0.6692], ["O", 0.0016, 0.3076, 0.7195], ["O", 0.0135, 0.0259, 0.9615], ["Be", 0.467, 0.0507, 0.7626], ["O", 0.7402, 0.4584, 0.8468], ["O", 0.6468, 0.3604, 0.9607], ["O", 0.5785, 0.6474, 0.8285], ["O", 0.8233, 0.9638, 0.7172], ["O", 0.3467, 0.6629, 0.9631], ["O", 0.5062, 0.9994, 0.9616], ["O", 0.3372, 0.9388, 0.785], ["O", 0.0004, 0.4929, 0.6662], ["O", 0.7992, 0.0242, 0.7773], ["O", 0.8551, 0.2636, 0.8422], ["O", 0.6164, 0.1818, 0.7816], ["Hf", 0.7711, 0.3267, 0.8101], ["Hf", 0.3568, 0.5884, 0.8261], ["O", 0.8807, 0.7642, 0.7366], ["O", 0.0741, 0.6954, 0.7792], ["O", 0.7186, 0.1637, 0.7236], ["O", 0.7587, 0.1412, 0.9062], ["Hf", 0.2461, 0.0153, 0.7053], ["Be", 0.568, 0.436, 0.9466], ["Be", 0.7184, 0.2492, 0.7523], ["O", 0.6291, 0.5269, 0.9151], ["O", 0.8128, 0.1602, 0.9634], ["O", 0.5411, 0.7436, 0.7166], ["O", 0.0047, 0.0001, 0.666], ["Hf", 0.6207, 0.9614, 0.7054], ["O", 0.4972, 0.5198, 0.668], ["O", 0.5853, 0.5397, 0.725], ["O", 0.3169, 0.6473, 0.6692], ["Hf", 0.9422, 0.972, 0.7615], ["Hf", 0.6719, 0.8757, 0.8061], ["Hf", 0.6184, 0.9682, 0.9306], ["O", 0.971, 0.5493, 0.7183], ["O", 0.5077, 0.9876, 0.6707], ["O", 0.8432, 0.6823, 0.9613], ["O", 0.7044, 0.9605, 0.8466]]}, "structure_after_r2scan": {"lattice_angstrom": [[9.228, 5.328, 0.0], [-9.228, 5.328, 0.0], [0.0, 0.0, 43.456]], "sites_fractional": [["Si", 0.9996, 0.4954, 0.6285], ["Si", 0.1679, 0.8329, 0.6301], ["Si", 0.0017, 0.9967, 0.6284], ["Si", 0.1692, 0.3285, 0.6313], ["Si", 0.3332, 0.6608, 0.6307], ["Si", 0.3336, 0.1621, 0.6322], ["Si", 0.5021, 0.5016, 0.6308], ["Si", 0.6694, 0.8323, 0.6304], ["Si", 0.5022, 0.9952, 0.6329], ["Si", 0.6698, 0.3314, 0.6315], ["Si", 0.8324, 0.6651, 0.6312], ["Si", 0.8353, 0.1638, 0.6305], ["C", 0.1679, 0.6651, 0.6164], ["C", 0.3368, 0.998, 0.6171], ["C", 0.1698, 0.1645, 0.6158], ["C", 0.3332, 0.4962, 0.6163], ["C", 0.4999, 0.8294, 0.6171], ["C", 0.5012, 0.3317, 0.6182], ["C", 0.668, 0.6658, 0.6159], ["C", 0.8345, 0.9987, 0.6156], ["C", 0.6671, 0.163, 0.6172], ["C", 0.8337, 0.4989, 0.6162], ["C", 0.0006, 0.8293, 0.6159], ["C", 0.0021, 0.3296, 0.6161], ["Si", 0.1671, 0.6667, 0.5727], ["Si", 0.3343, 0.9999, 0.5732], ["Si", 0.1677, 0.1667, 0.5727], ["Si", 0.3331, 0.4991, 0.5728], ["Si", 0.4998, 0.8326, 0.5732], ["Si", 0.5, 0.3329, 0.5736], ["Si", 0.6669, 0.6666, 0.5727], ["Si", 0.8332, 1.0, 0.5725], ["Si", 0.6664, 0.1656, 0.5733], ["Si", 0.8329, 0.5, 0.5728], ["Si", 0.9999, 0.8322, 0.5726], ["Si", 0.0003, 0.3321, 0.5726], ["C", 0.1667, 0.5, 0.5583], ["C", 0.3333, 0.8333, 0.5583], ["C", 0.1667, 1.0, 0.5583], ["C", 0.3333, 0.3333, 0.5583], ["C", 0.5, 0.6667, 0.5583], ["C", 0.5, 0.1667, 0.5583], ["C", 0.6667, 0.5, 0.5583], ["C", 0.8333, 0.8333, 0.5583], ["C", 0.6667, 1.0, 0.5583], ["C", 0.8333, 0.3333, 0.5583], ["C", 0.0, 0.6667, 0.5583], ["C", 0.0, 0.1667, 0.5583], ["Si", 0.1667, 0.5, 0.5147], ["Si", 0.3333, 0.8333, 0.5147], ["Si", 0.1667, 1.0, 0.5147], ["Si", 0.3333, 0.3333, 0.5147], ["Si", 0.5, 0.6667, 0.5147], ["Si", 0.5, 0.1667, 0.5147], ["Si", 0.6667, 0.5, 0.5147], ["Si", 0.8333, 0.8333, 0.5147], ["Si", 0.6667, 1.0, 0.5147], ["Si", 0.8333, 0.3333, 0.5147], ["Si", 0.0, 0.6667, 0.5147], ["Si", 0.0, 0.1667, 0.5147], ["C", 0.1667, 0.6667, 0.5002], ["C", 0.3333, 0.0, 0.5002], ["C", 0.1667, 0.1667, 0.5002], ["C", 0.3333, 0.5, 0.5002], ["C", 0.5, 0.8333, 0.5002], ["C", 0.5, 0.3333, 0.5002], ["C", 0.6667, 0.6667, 0.5002], ["C", 0.8333, 0.0, 0.5002], ["C", 0.6667, 0.1667, 0.5002], ["C", 0.8333, 0.5, 0.5002], ["C", 0.0, 0.8333, 0.5002], ["C", 0.0, 0.3333, 0.5002], ["Si", 0.1667, 0.6667, 0.4568], ["Si", 0.3333, 0.0, 0.4568], ["Si", 0.1667, 0.1667, 0.4568], ["Si", 0.3333, 0.5, 0.4568], ["Si", 0.5, 0.8333, 0.4568], ["Si", 0.5, 0.3333, 0.4568], ["Si", 0.6667, 0.6667, 0.4568], ["Si", 0.8333, 0.0, 0.4568], ["Si", 0.6667, 0.1667, 0.4568], ["Si", 0.8333, 0.5, 0.4568], ["Si", 0.0, 0.8333, 0.4568], ["Si", 0.0, 0.3333, 0.4568], ["C", 1.0, 0.5, 0.4424], ["C", 0.1667, 0.8333, 0.4424], ["C", 0.0, 0.0, 0.4424], ["C", 0.1667, 0.3333, 0.4424], ["C", 0.3333, 0.6667, 0.4424], ["C", 0.3333, 0.1667, 0.4424], ["C", 0.5, 0.5, 0.4424], ["C", 0.6667, 0.8333, 0.4424], ["C", 0.5, 1.0, 0.4424], ["C", 0.6667, 0.3333, 0.4424], ["C", 0.8333, 0.6667, 0.4424], ["C", 0.8333, 0.1667, 0.4424], ["Si", 1.0, 0.5, 0.3989], ["Si", 0.1667, 0.8333, 0.3989], ["Si", 0.0, 0.0, 0.3989], ["Si", 0.1667, 0.3333, 0.3989], ["Si", 0.3333, 0.6667, 0.3989], ["Si", 0.3333, 0.1667, 0.3989], ["Si", 0.5, 0.5, 0.3989], ["Si", 0.6667, 0.8333, 0.3989], ["Si", 0.5, 1.0, 0.3989], ["Si", 0.6667, 0.3333, 0.3989], ["Si", 0.8333, 0.6667, 0.3989], ["Si", 0.8333, 0.1667, 0.3989], ["C", 0.1667, 0.6667, 0.3843], ["C", 0.3333, 0.0, 0.3843], ["C", 0.1667, 0.1667, 0.3843], ["C", 0.3333, 0.5, 0.3843], ["C", 0.5, 0.8333, 0.3843], ["C", 0.5, 0.3333, 0.3843], ["C", 0.6667, 0.6667, 0.3843], ["C", 0.8333, 0.0, 0.3843], ["C", 0.6667, 0.1667, 0.3843], ["C", 0.8333, 0.5, 0.3843], ["C", 0.0, 0.8333, 0.3843], ["C", 0.0, 0.3333, 0.3843], ["H", 0.1667, 0.6667, 0.3597], ["H", 0.3333, 0.0, 0.3597], ["H", 0.1667, 0.1667, 0.3597], ["H", 0.3333, 0.5, 0.3597], ["H", 0.5, 0.8333, 0.3597], ["H", 0.5, 0.3333, 0.3597], ["H", 0.6667, 0.6667, 0.3597], ["H", 0.8333, 0.0, 0.3597], ["H", 0.6667, 0.1667, 0.3597], ["H", 0.8333, 0.5, 0.3597], ["H", 0.0, 0.8333, 0.3597], ["H", 0.0, 0.3333, 0.3597], ["Si", 0.9979, 0.5007, 0.0011], ["Si", 0.1634, 0.8315, 0.9987], ["Si", 0.0014, 0.0049, 0.999], ["Si", 0.1597, 0.3351, 0.0005], ["Si", 0.3349, 0.6678, 0.9996], ["Si", 0.3313, 0.1714, 0.9995], ["Si", 0.497, 0.5041, 0.0011], ["Si", 0.6711, 0.8389, 0.0004], ["Si", 0.4986, 0.0012, 0.9992], ["Si", 0.6611, 0.3385, 0.9982], ["Si", 0.8346, 0.6702, 0.9999], ["Si", 0.8274, 0.1659, 0.0015], ["C", 0.167, 0.6676, 0.014], ["C", 0.331, 0.0011, 0.0125], ["C", 0.1653, 0.1706, 0.0145], ["C", 0.3293, 0.4999, 0.0146], ["C", 0.5014, 0.836, 0.0139], ["C", 0.4975, 0.3367, 0.0146], ["C", 0.6672, 0.6699, 0.0141], ["C", 0.8346, 0.0032, 0.0149], ["C", 0.6623, 0.1705, 0.0137], ["C", 0.8313, 0.5019, 0.0139], ["C", 0.0001, 0.8366, 0.0138], ["C", 0.9949, 0.3335, 0.0151], ["Si", 0.1669, 0.6669, 0.0577], ["Si", 0.3327, 0.9999, 0.0571], ["Si", 0.1664, 0.1674, 0.0578], ["Si", 0.3323, 0.4993, 0.058], ["Si", 0.5003, 0.8338, 0.0576], ["Si", 0.4995, 0.3336, 0.0578], ["Si", 0.6671, 0.6673, 0.0579], ["Si", 0.8338, 0.0004, 0.0581], ["Si", 0.6655, 0.1676, 0.0575], ["Si", 0.8326, 0.5001, 0.0576], ["Si", 0.0002, 0.834, 0.0575], ["Si", 0.9991, 0.3331, 0.0583], ["C", 0.1667, 0.5, 0.0723], ["C", 0.3333, 0.8333, 0.0723], ["C", 0.1667, 1.0, 0.0723], ["C", 0.3333, 0.3333, 0.0723], ["C", 0.5, 0.6667, 0.0723], ["C", 0.5, 0.1667, 0.0723], ["C", 0.6667, 0.5, 0.0723], ["C", 0.8333, 0.8333, 0.0723], ["C", 0.6667, 1.0, 0.0723], ["C", 0.8333, 0.3333, 0.0723], ["C", 0.0, 0.6667, 0.0723], ["C", 0.0, 0.1667, 0.0723], ["Si", 0.1667, 0.5, 0.1159], ["Si", 0.3333, 0.8333, 0.1159], ["Si", 0.1667, 1.0, 0.1159], ["Si", 0.3333, 0.3333, 0.1159], ["Si", 0.5, 0.6667, 0.1159], ["Si", 0.5, 0.1667, 0.1159], ["Si", 0.6667, 0.5, 0.1159], ["Si", 0.8333, 0.8333, 0.1159], ["Si", 0.6667, 1.0, 0.1159], ["Si", 0.8333, 0.3333, 0.1159], ["Si", 0.0, 0.6667, 0.1159], ["Si", 0.0, 0.1667, 0.1159], ["C", 0.1667, 0.6667, 0.1304], ["C", 0.3333, 0.0, 0.1304], ["C", 0.1667, 0.1667, 0.1304], ["C", 0.3333, 0.5, 0.1304], ["C", 0.5, 0.8333, 0.1304], ["C", 0.5, 0.3333, 0.1304], ["C", 0.6667, 0.6667, 0.1304], ["C", 0.8333, 0.0, 0.1304], ["C", 0.6667, 0.1667, 0.1304], ["C", 0.8333, 0.5, 0.1304], ["C", 0.0, 0.8333, 0.1304], ["C", 0.0, 0.3333, 0.1304], ["Si", 0.1667, 0.6667, 0.1738], ["Si", 0.3333, 0.0, 0.1738], ["Si", 0.1667, 0.1667, 0.1738], ["Si", 0.3333, 0.5, 0.1738], ["Si", 0.5, 0.8333, 0.1738], ["Si", 0.5, 0.3333, 0.1738], ["Si", 0.6667, 0.6667, 0.1738], ["Si", 0.8333, 0.0, 0.1738], ["Si", 0.6667, 0.1667, 0.1738], ["Si", 0.8333, 0.5, 0.1738], ["Si", 0.0, 0.8333, 0.1738], ["Si", 0.0, 0.3333, 0.1738], ["C", 1.0, 0.5, 0.1882], ["C", 0.1667, 0.8333, 0.1882], ["C", 0.0, 0.0, 0.1882], ["C", 0.1667, 0.3333, 0.1882], ["C", 0.3333, 0.6667, 0.1882], ["C", 0.3333, 0.1667, 0.1882], ["C", 0.5, 0.5, 0.1882], ["C", 0.6667, 0.8333, 0.1882], ["C", 0.5, 1.0, 0.1882], ["C", 0.6667, 0.3333, 0.1882], ["C", 0.8333, 0.6667, 0.1882], ["C", 0.8333, 0.1667, 0.1882], ["Si", 1.0, 0.5, 0.2318], ["Si", 0.1667, 0.8333, 0.2318], ["Si", 0.0, 0.0, 0.2318], ["Si", 0.1667, 0.3333, 0.2318], ["Si", 0.3333, 0.6667, 0.2318], ["Si", 0.3333, 0.1667, 0.2318], ["Si", 0.5, 0.5, 0.2318], ["Si", 0.6667, 0.8333, 0.2318], ["Si", 0.5, 1.0, 0.2318], ["Si", 0.6667, 0.3333, 0.2318], ["Si", 0.8333, 0.6667, 0.2318], ["Si", 0.8333, 0.1667, 0.2318], ["C", 0.1667, 0.6667, 0.2463], ["C", 0.3333, 0.0, 0.2463], ["C", 0.1667, 0.1667, 0.2463], ["C", 0.3333, 0.5, 0.2463], ["C", 0.5, 0.8333, 0.2463], ["C", 0.5, 0.3333, 0.2463], ["C", 0.6667, 0.6667, 0.2463], ["C", 0.8333, 0.0, 0.2463], ["C", 0.6667, 0.1667, 0.2463], ["C", 0.8333, 0.5, 0.2463], ["C", 0.0, 0.8333, 0.2463], ["C", 0.0, 0.3333, 0.2463], ["H", 0.1667, 0.6667, 0.2709], ["H", 0.3333, 0.0, 0.2709], ["H", 0.1667, 0.1667, 0.2709], ["H", 0.3333, 0.5, 0.2709], ["H", 0.5, 0.8333, 0.2709], ["H", 0.5, 0.3333, 0.2709], ["H", 0.6667, 0.6667, 0.2709], ["H", 0.8333, 0.0, 0.2709], ["H", 0.6667, 0.1667, 0.2709], ["H", 0.8333, 0.5, 0.2709], ["H", 0.0, 0.8333, 0.2709], ["H", 0.0, 0.3333, 0.2709], ["O", 0.0993, 0.9675, 0.7911], ["O", 0.8882, 0.4357, 0.9098], ["Hf", 0.2044, 0.1748, 0.8137], ["Hf", 0.4763, 0.3318, 0.749], ["O", 0.244, 0.7133, 0.8359], ["Hf", 0.1642, 0.8401, 0.812], ["O", 0.1362, 0.3331, 0.962], ["O", 0.1584, 0.813, 0.8928], ["O", 0.8077, 0.7815, 0.7928], ["O", 0.5328, 0.2266, 0.8907], ["O", 0.1793, 0.5877, 0.9145], ["O", 0.2431, 0.5804, 0.7274], ["O", 0.7556, 0.4952, 0.7916], ["O", 0.8449, 0.1663, 0.6693], ["Hf", 0.832, 0.3406, 0.6983], ["O", 0.9928, 0.4918, 0.963], ["O", 0.6778, 0.8398, 0.668], ["O", 0.4909, 0.9224, 0.7425], ["O", 0.4665, 0.7564, 0.7942], ["O", 0.3055, 0.3637, 0.7359], ["Hf", 0.3136, 0.7455, 0.7624], ["Hf", 0.9429, 0.3045, 0.9333], ["O", 0.1852, 0.0555, 0.9027], ["Hf", 0.7586, 0.624, 0.8244], ["Hf", 0.7091, 0.4135, 0.8926], ["O", 0.2656, 0.0198, 0.8447], ["O", 0.2307, 0.539, 0.7862], ["O", 0.0817, 0.1907, 0.7793], ["Hf", 0.3679, 0.558, 0.9255], ["O", 0.0318, 0.2246, 0.9055], ["Hf", 0.1731, 0.1856, 0.9348], ["O", 0.3271, 0.1857, 0.9622], ["O", 0.3959, 0.2765, 0.7904], ["O", 0.5599, 0.7441, 0.9151], ["O", 0.6897, 0.3329, 0.6687], ["Hf", 0.8904, 0.5853, 0.7544], ["Hf", 0.1086, 0.3696, 0.7595], ["O", 0.3635, 0.5965, 0.8734], ["O", 0.6931, 0.8531, 0.9622], ["O", 0.5013, 0.514, 0.9629], ["Hf", 0.3913, 0.5298, 0.7043], ["O", 0.4097, 0.1276, 0.7354], ["Hf", 0.033, 0.6567, 0.9306], ["Hf", 0.8744, 0.1044, 0.8688], ["O", 0.104, 0.0526, 0.724], ["O", 0.716, 0.3781, 0.7375], ["Hf", 0.0097, 0.1405, 0.6949], ["O", 0.0275, 0.0614, 0.8495], ["Hf", 0.2869, 0.7286, 0.8802], ["O", 0.2198, 0.8193, 0.725], ["O", 0.9087, 0.3593, 0.7756], ["O", 0.8546, 0.91, 0.8984], ["Hf", 0.7455, 0.7356, 0.9279], ["Hf", 0.0158, 0.8934, 0.8773], ["Hf", 0.3544, 0.0468, 0.8866], ["O", 0.9654, 0.7584, 0.8399], ["Hf", 0.157, 0.6574, 0.6937], ["O", 0.2515, 0.3644, 0.8303], ["Hf", 0.7264, 0.7215, 0.7018], ["O", 0.4472, 0.9215, 0.8965], ["O", 0.1474, 0.8067, 0.9611], ["O", 0.823, 0.6697, 0.6689], ["O", 0.324, 0.1444, 0.6698], ["O", 0.8917, 0.693, 0.9027], ["O", 0.1706, 0.8311, 0.6686], ["O", 0.3293, 0.3662, 0.9159], ["O", 0.1694, 0.3172, 0.6695], ["O", 0.0027, 0.2998, 0.7198], ["O", 0.0131, 0.0199, 0.9617], ["Be", 0.4692, 0.0383, 0.7633], ["O", 0.7378, 0.4428, 0.8477], ["O", 0.6449, 0.3544, 0.9608], ["O", 0.5766, 0.6307, 0.8284], ["O", 0.8229, 0.9554, 0.7171], ["O", 0.3483, 0.6612, 0.9627], ["O", 0.5069, 0.9955, 0.9614], ["O", 0.34, 0.9277, 0.7857], ["O", 0.0009, 0.4901, 0.6664], ["O", 0.7969, 0.0065, 0.7775], ["O", 0.8546, 0.2473, 0.842], ["O", 0.6168, 0.1708, 0.7815], ["Hf", 0.7718, 0.3137, 0.8104], ["Hf", 0.3556, 0.5742, 0.8266], ["O", 0.8759, 0.7507, 0.7364], ["O", 0.0781, 0.6851, 0.7789], ["O", 0.7192, 0.1558, 0.7235], ["O", 0.7583, 0.1253, 0.9063], ["Hf", 0.2486, 0.0072, 0.7051], ["Be", 0.5623, 0.4255, 0.9466], ["Be", 0.7189, 0.2404, 0.7523], ["O", 0.6255, 0.5159, 0.9151], ["O", 0.8154, 0.1584, 0.9636], ["O", 0.5389, 0.7338, 0.7159], ["O", 0.0041, 0.9971, 0.6656], ["Hf", 0.6214, 0.9535, 0.7052], ["O", 0.5033, 0.521, 0.6682], ["O", 0.5793, 0.528, 0.725], ["O", 0.317, 0.6434, 0.6691], ["Hf", 0.9404, 0.9572, 0.7614], ["Hf", 0.6715, 0.8574, 0.8064], ["Hf", 0.6136, 0.9549, 0.9307], ["O", 0.9731, 0.5405, 0.7188], ["O", 0.5086, 0.9847, 0.6708], ["O", 0.8413, 0.6754, 0.9616], ["O", 0.7072, 0.9438, 0.8468]]}, "definitions": "The barrier for holes is the channel's valence edge less the insulator's, and that for electrons is the insulator's conduction edge less the channel's. By our own rule, the glass's valence edge passes over one filled level for every 20 anions, which in oxides usually puts it 0.2 to 0.7 eV under the highest, and with nitrogen can put it further. Its conduction edge passes over up to as many empty levels that are spread over fewer than ten atoms.", "run_times": ["r²SCAN and HSE06 on the channel's crystal (8 atoms): 8 s on 16 vCPUs (Intel Xeon).", "melt, quench and vibrations of the glass with PET-MAD, 6 runs (104 atoms): 2,281 to 2,843 s each on 4 vCPUs (AMD EPYC).", "r²SCAN relaxation of the glass in the DFT code, 6 runs (104 atoms): 133 to 531 s each on 16 vCPUs (AMD EPYC).", "levels of the glass in the DFT code, once with HSE06 and twice with dielectric-dependent PBE0, 6 runs (104 atoms): 481 to 760 s each on 16 vCPUs (AMD EPYC).", "melt and quench of the insulator on the channel with PET-MAD, 10 runs (273 atoms): 1,075 to 2,692 s each on 16 vCPUs (AMD EPYC).", "r²SCAN relaxation of the stack in the DFT code, 10 runs (369 atoms): 225 to 650 s each on 16 vCPUs (AMD EPYC, Intel Xeon)."]}